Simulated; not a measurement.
{"property": "adsorption energy", "adsorbate": "InCp", "adsorbate_name": "(cyclopentadienyl)indium", "adsorbate_formula": "C5H5In", "surface": "bare wurtzite ZnO(10-10)", "series": ["Adsorption of compounds of In on bare wurtzite ZnO(10-10), changing the ligands", "Adsorption of InCp on bare oxides, changing the oxide"], "definition": "The energy of the slab with one adsorbate, less those of the relaxed clean slab and the free adsorbate, so that a negative one means binding. It has no zero-point, thermal or spin–orbit term.", "method": "Plane-wave PAW DFT, with a dipole correction and Gaussian smearing of 0.01 eV, extrapolated to none. r²SCAN+rVV10 relaxed the slabs at a cutoff of 570 eV with the Γ point. rev-vdW-DF2, RPBE-D3, HSE06-D3 and ωB97M-V are self-consistent single points on those structures, at 510 eV (570 for ωB97M-V). D3 is the dftd3 library's, with zero damping for RPBE and Becke–Johnson damping for HSE06. The free adsorbate is in a box, at Γ, relaxed from a conformer that the learned potential OrbMol chose. The DFT code's cutoffs are the middle of a smooth edge, and its single points have its search for lower electronic states. The slab's runs have no spin, and that with the adsorbate was tested for a magnetic state.", "slab": "The slab was cut from the bulk crystal, with 4 bilayers, of which the lowest 2 are held. Its back is bare and relaxed. Its cell has 64 Zn and 64 O, and one adsorbate on one side, which is 0.75 per nm².", "search": "The learned potential PET-MAD with D3 and another learned potential proposed poses from 240 starts and 48 further moves. DFT took a few steps in 14 trials, and went on to relax 3. The search was for the whole molecule, and didn't look for its reactions, whose products may lie much lower. A further search with PET-MAD, from 80 more starts, let the molecule's ligands slip on its metal, and DFT's trials include its best whole poses. Starts were put in contact, so a barrier may lie between the gas and a structure here.", "known_errors": "Against 25 measured energies of small molecules on bare MgO, TiO₂ and ZnO, r²SCAN+rVV10 passed our check. It missed them by 0.12 eV on average (20% of their mean), always binding too strongly, and changes between like cases by 0.08 eV (23%). The other methods' errors in the energies were 9% in rev-vdW-DF2, 17% in RPBE-D3, 24% in HSE06-D3 and 19% in ωB97M-V. None of those adsorbates had In, so this case counts as unchecked. In 76 adsorptions of molecules on silicon and, less often, its oxide and nitride, mostly weak ones, the mean differences from our values corrected to CCSD(T) were 8% (0.05 eV) for r²SCAN+rVV10, 10% for rev-vdW-DF2, 12% for ωB97M-V, 15% for RPBE-D3 and 17% for HSE06-D3. In 70 random cases, two searches that were at least as thorough as this one differed by over 0.05 eV in five (by up to 1.2 eV, or about 50%), and in a sixth only one of them found a minimum with the molecule whole. So a lower structure is missed in a few per cent or more. In 25 cases, 1.3 to 2 times the area moved the energy by 0.02 eV on average (1%), and 0.19 at most. In 27 cases on nine crystalline faces, a slab half as thick again moved it by 0.01 eV on average (1%) and 0.08 at most, but on rutile TiO₂(110) the thickness moved it by up to 0.3 eV (12%).", "notes": ["A ligand has slipped or loosened, so that 1 of the molecule's 5 In–C bonds are still near a normal length."], "doubts": ["Some of these results are doubtful; see the notes after them."], "adsorption_energy_eV": {"r²SCAN+rVV10": -2.14, "rev-vdW-DF2": -1.88, "RPBE-D3": -2.2, "HSE06-D3": -2.04, "ωB97M-V": -1.94}, "agreement": "The 5 functionals agree on the sign. They span 0.32 eV, or 15% of r²SCAN+rVV10's value.", "in_r²SCAN+rVV10": {"geometry": {"about": "A bond here is a distance within 0.4 Å of the sum of two covalent radii, or 0.3 Å with H.", "binding": "Its In is bonded to 2 O and 1 Zn of the surface; 2 of its C are each bonded to 1 Zn of the surface. Within the adsorbate 2 In–C bonds opened.", "bonds_to_the_surface": {"adsorbate In (which had bonds to 5 C) to surface Zn (which had bonds to 4 O)": {"ang": [2.79], "bond_index_ICOBI": [0.06]}, "adsorbate In (which had bonds to 5 C) to surface O (which had bonds to 3 Zn)": {"ang": [2.31, 2.31], "bond_index_ICOBI": [0.45, 0.45]}, "adsorbate C (which had bonds to 2 C, 1 H and 1 In) to surface Zn (which had bonds to 3 O)": {"ang": [2.24, 2.26], "bond_index_ICOBI": [0.18, 0.17]}}, "height_of_its_lowest_In_over_the_outermost_O_ang": 1.56, "its_most_changed_bonds_free_and_adsorbed_ang": {"In–C": [[2.609, 3.904], [2.609, 3.872], [2.609, 3.226], [2.609, 3.17]], "C–C": [[1.416, 1.456], [1.416, 1.401], [1.416, 1.403], [1.416, 1.42]], "C–H": [[1.08, 1.09], [1.08, 1.09], [1.08, 1.082], [1.08, 1.082]]}, "largest_move_in_the_slab_but_for_H_ang": {"Zn": 0.42}, "shortest_distance_to_its_periodic_images_ang": 5.83}, "parts_of_the_energy_eV": {"straining_the_slab": 1.16, "straining_the_adsorbate": 1.39, "between_its_periodic_images_without_the_slab": -0.02, "joining_the_two_in_those_shapes": -4.67}, "rVV10's_term_within_the_whole_eV": -0.51, "bader_charges_e": {"net_on_the_adsorbate's_atoms": 0.36, "at_its_closest_bonds_before_and_after": {"surface Zn (which had bonds to 4 O)": [1.29, 1.26], "adsorbate In (which had bonds to 5 C)": [0.52, 0.77], "surface O (which had bonds to 3 Zn)": [-1.25, -1.29], "adsorbate C (which had bonds to 2 C, 1 H and 1 In)": [-0.13, -0.21]}}, "dipole_of_the_free_adsorbate_debye": 0.7, "shift_of_the_vacuum_level_on_adsorption_eV": -0.51, "other_relaxed_structures": [{"binding": "Its In is bonded to 2 O of the surface; 2 of its C are each bonded to 1 Zn of the surface. Within the adsorbate 3 In–C bonds opened.", "closest_bonds": ["adsorbate In (which had bonds to 5 C) to surface O (which had bonds to 3 Zn), 2.30 Å", "adsorbate In (which had bonds to 5 C) to surface O (which had bonds to 3 Zn), 2.30 Å"], "energy_from_the_same_zero_eV": -1.61}], "structure": {"about": "In Å, from the slab's nearest atom, with z along the outward normal.", "cell_ang": [[12.903, 0.0, 0.0], [0.0, 10.392, 0.0], [0.0, 0.0, 30.0]], "adsorbate": ["In 1.57 6.19 1.59", "C 0.40 3.41 2.76", "C 1.52 4.14 3.25", "C 2.69 3.48 2.80", "C 2.32 2.41 1.98", "C 0.87 2.36 1.95", "H -0.63 3.63 2.98", "H 1.48 4.88 4.03", "H 3.71 3.75 3.07", "H 2.94 1.55 1.71", "H 0.30 1.49 1.64"], "nearest_atoms_of_the_slab": ["O 0.00 0.00 0.00", "Zn 3.09 3.31 0.07", "Zn 0.07 3.31 0.06", "O 0.12 5.26 0.06", "O 3.04 5.26 0.07", "O 3.16 0.00 0.01", "Zn 1.58 5.76 -1.16", "Zn 1.58 0.68 -0.86", "O 1.58 7.74 -1.04", "O 1.58 2.65 -1.01", "Zn -1.62 0.66 -0.78", "Zn 4.77 0.67 -0.78", "O 4.72 2.65 -0.83", "O -1.56 2.65 -0.83", "Zn 0.02 8.57 -0.27", "Zn 3.14 8.57 -0.26"]}}, "orbital_levels_from_the_vacuum_eV": {"about": "A thin slab's edges differ from a thick crystal's, and may be those of either face. An empty level within 1.2 eV of the vacuum is left out.", "r²SCAN+rVV10": {"clean_slab_over_the_whole_zone": {"highest_filled": -5.9, "lowest_empty": -4.64}, "free_adsorbate": {"highest_filled": -5.86}, "with_the_adsorbate_on_the_mesh": {"highest_filled": -5.31, "lowest_empty": -4.07, "shares_of_those_on_the_adsorbate": [0.54, 0.05]}}, "HSE06": {"clean_slab_over_the_whole_zone": {"highest_filled": -6.7, "lowest_empty": -4.16}, "free_adsorbate": {"highest_filled": -6.25}, "with_the_adsorbate_on_the_mesh": {"highest_filled": -5.54, "lowest_empty": -3.71, "shares_of_those_on_the_adsorbate": [0.64, 0.03]}}}, "notes_on_the_results": {"doubts": ["It counts as whole, but has 4 In–C bonds stretched by over 18%, and so has gone part of the way to a reaction."]}, "runs_below": "They are those on the slab with its adsorbate, and any that ran out of memory. The references' had like inputs, and are left out with their warnings. The first steps were stopped after six on purpose, which the DFT code can call a failure.", "run_times": ["relaxations with a learned potential, and not DFT (139 atoms): 39 s on one shared H100.", "search for poses with the learned potential PET-MAD-S 1.6.0 and D3, 2 runs (139 atoms): 1,320 to 1,666 s each on 16 vCPUs (AMD EPYC).", "r²SCAN+rVV10 first steps from several poses in the DFT code, 4 runs (139 atoms): 218 to 560 s each on 8 vCPUs (AMD EPYC, Intel Xeon).", "r²SCAN+rVV10 relaxation, 4 runs (139 atoms): 73 to 196 s each on 8 vCPUs (AMD EPYC, Intel Xeon).", "r²SCAN+rVV10 single point (139 atoms): 219 s on 8 vCPUs (AMD EPYC).", "run in the DFT code that needed more memory, 2 runs: 145 to 1,831 s each on 8 vCPUs (AMD EPYC, Intel Xeon).", "r²SCAN+rVV10 single point (139 atoms): 191 s on 16 vCPUs (Intel Xeon).", "rev-vdW-DF2 and RPBE single points (139 atoms): 152 s on 8 vCPUs (Intel Xeon).", "HSE06 single point (139 atoms): 504 s on 8 vCPUs (AMD EPYC).", "ωB97M-V single point (139 atoms): 2,407 s on 16 vCPUs (Intel Xeon)."]}